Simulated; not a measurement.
{"formula": "Bi2InTaO7", "space_group": "Imma", "property": "Bader charges", "method": {"name": "r²SCAN, with Bader's analysis of the density", "program": "our DFT code", "known_error": "In our tests on over 100 crystals, our DFT code's and VASP's mean charges of an element differed by 0.01 e in the median, and by about 0.3 e at most, in perchlorates, where our DFT code's match a calculation with all the electrons."}, "notes": ["A Bader charge is not an oxidation state: in a salt it's usually smaller, and in an alloy it also counts how the atoms share the space.", "Our own script averages the atoms' charges, and gives any maximum of the density on a bond between two like atoms of a non-metal or metalloid to those atoms.", "The values leave out spin–orbit coupling.", "The remaining notes are on the crystal's structure and ground state.", "With spin–orbit coupling a gap in r²SCAN is usually too narrow, so it needn't be nearer the real one than the gap without."], "structure": {"cell": {"a": 7.487, "b": 7.577, "c": 10.688}, "sites": [["Bi", "4a", 0, 0, 0], ["Bi", "4c", 0.25, 0.25, 0.25], ["In", "4d", 0.25, 0.25, 0.75], ["Ta", "4b", 0, 0, 0.5], ["O", "4e", 0, 0.25, 0.1296], ["O", "4e", 0, 0.25, 0.4536], ["O", "4e", 0, 0.25, 0.8493], ["O", "16j", 0.1947, 0.0258, 0.6258]], "relaxed_in": "r²SCAN", "starting_structure": "a calculated one from the Materials Project"}, "values": {"mean_charges_e": {"Bi": 2.01, "In": 1.99, "Ta": 3.05, "O": -1.29}, "mean_basin_volumes_Å3": {"Bi": 17.6, "In": 12.0, "Ta": 8.9, "O": 13.6}}, "ground_state": {"method": "r²SCAN", "program": "our DFT code", "energy_above_hull_meV_per_atom": 54, "magnetic_order": "none"}, "notes_on_the_results": {"notes": ["The remaining notes are on the crystal's structure and ground state.", "Without spin–orbit coupling, a wide gap in r²SCAN of an oxide of Bi is typically within about 10% of the measured edge of absorption."]}, "run_times": {"this_property": ["Our DFT code, r²SCAN single point with Bader charges (22 atoms, 5×5×5 k-mesh): 29 s on 4 vCPUs (AMD EPYC)."]}}